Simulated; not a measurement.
{"formula": "NaLiAg2Cl6", "space_group": "C2/c", "property": "band gap", "method": {"name": "HSE06, without phonons or spin–orbit coupling", "program": "dft", "known_error": "In our tests HSE06 closed several narrow gaps, of up to 0.3 eV, and an optical one of 0.75 eV. A zero can also be false where the real crystal has a lower symmetry."}, "notes": ["The calculation keeps the crystal's symmetry, so it could miss a gap that needs orbitals or charges to order, or atoms to pair."], "caution": "The crystal's structure or ground state is in some doubt; see the notes after the results.", "structure": {"cell": {"a": 13.172, "b": 7.894, "c": 9.944, "beta": 113}, "sites": [["Na", "4e", 0, 0.2333, 0.25], ["Li", "4e", 0, 0.7195, 0.25], ["Ag", "8f", 0.1677, 0.043, 0.0822], ["Cl", "8f", 0.0045, 0.2196, 0.9877], ["Cl", "8f", 0.1404, 0.4938, 0.3158], ["Cl", "8f", 0.1639, -0.0111, 0.3303]], "relaxed_in": "r²SCAN+rVV10", "starting_structure": "a calculated one from the Alexandria database"}, "values": {"band_gap_eV": 0.0}, "ground_state": {"method": "r²SCAN+rVV10", "program": "dft", "energy_above_hull_meV_per_atom": 75, "band_gap_eV": 0.0, "magnetic_order": "none"}, "notes_on_the_results": {"notes": ["The valence and conduction bands overlap, by at least 0.08 eV.", "The remaining notes are on the crystal's structure and ground state.", "The crystal's relaxation moved far from the starting structure.", "The ground state's bands, in r²SCAN+rVV10, touch or overlap only slightly, and that functional can close a real gap."]}, "run_times": {"this_property": ["HSE06 single point with band energies (20 atoms, 30 k-points, bands at 14 k-points): 32 s on 32 vCPUs (Intel Xeon).", "HSE06 single point (20 atoms, 30 k-points): 19 s on 32 vCPUs (Intel Xeon).", "Together these used 27 vCPU-minutes."]}}